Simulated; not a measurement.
{"formula": "YBrCl2", "space_group": "C2/m", "property": "one free layer's structure and bands, and the energy to peel it off the crystal", "method": {"name": "r²SCAN+rVV10, with HSE06 for the gap that is marked so", "program": "dft", "known_error": "In our tests its exfoliation energies lay within the wide scatter of measurements for three crystals and 35% under the one measurement for a fourth, the gaps of 11 monolayers were on average a fifth narrower than tunnelling spectra give on a substrate (which itself narrows them), and the ionisation energies of three dichalcogenides were within 0.15 eV of the usual values on a substrate, so that with the narrow gaps their affinities came out 0.4 to 0.6 eV too large, while wide-gap BN's ionisation energy was 1.5 eV too small. Those tests were all without HSE06."}, "notes": ["Here k is in the reciprocal vectors of the layer's cell.", "The layer's values leave out spin–orbit coupling.", "The shortest contact between the crystal's layers is Cl–Cl.", "The layer was relaxed with about 14 Å of vacuum between its images, keeping its symmetry, and wasn't tested for distortions or unstable vibrations. Its cell is converged to about 0.3% by its stress, with any steps made between relaxations in fixed cells.", "The space group and the ground state are the bulk crystal's, as are the sizes of the errors in the later notes, though their warnings about the method hold for the layer too.", "The remaining notes are on the crystal's structure and ground state.", "The gap of a halide in r²SCAN+rVV10 is typically 25 to 35% too narrow, by our tests."], "caution": "Some of these results are doubtful; see the notes after them.", "values": {"exfoliation_energy_meV_per_Å2": 9.8, "exfoliation_energy_meV_per_atom": 51, "layer_band_gap_eV": 4.96, "layer_gap_is_direct": null, "layer_least_direct_gap_eV": 4.98, "layer_least_direct_gap_at": "k = (0, 0.5)", "layer_band_gap_hse06_eV": 5.77, "layer_ionisation_energy_eV": 8.24, "layer_electron_affinity_eV": 3.28, "layer_magnetic_order": "none", "layer_thickness_between_outermost_nuclei_Å": 3.21, "layer_strain_when_freed_percent": 0.0, "layer_spacing_in_the_crystal_Å": 6.04, "shortest_contact_between_layers_Å": 3.71}, "structure": {"free_layer": {"layer_group_in_its_standard_setting": "c2/m11", "cell": {"a": 6.815, "b": 6.993, "gamma": 119.16}, "columns": ["element", "x", "y", "height_Å"], "atoms": [["Y", 0.1677, 0.3354, 0.0], ["Y", 0.8323, 0.6646, 0.0], ["Br", 0.8491, 0.0, -1.603], ["Br", 0.1509, 0.0, 1.603], ["Cl", 0.1366, 0.6328, -1.476], ["Cl", 0.5038, 0.3672, -1.476], ["Cl", 0.4962, 0.6328, 1.476], ["Cl", 0.8634, 0.3672, 1.476]], "relaxed_in": "r²SCAN+rVV10"}, "bulk_crystal": {"cell": {"a": 6.815, "b": 12.214, "c": 6.404, "beta": 109.46}, "sites": [["Y", "4g", 0, 0.1674, 0], ["Br", "4i", 0.233, 0, 0.2663], ["Cl", "8j", 0.2454, 0.1825, 0.7575]], "relaxed_in": "r²SCAN+rVV10", "starting_structure": "a calculated one from the Open Quantum Materials Database"}}, "ground_state": {"method": "r²SCAN+rVV10", "program": "dft", "energy_above_hull_meV_per_atom": 18, "magnetic_order": "none"}, "notes_on_the_results": {"notes": ["The layer's gap comes out indirect, with its valence top at k = (0.5, 0) and its conduction bottom at k = (0, 0.5), but by under 0.1 eV, too little for the method to settle.", "In HSE06, by the DFT code, at the same positions and without spin–orbit coupling, the layer's gap is 5.77 eV, direct or nearly so. The crystal's gap in HSE06 is 5.33 eV.", "The remaining notes are on the crystal's structure and ground state.", "Learned potentials relaxed some other structures of this formula and put them higher, and DFT didn't calculate them, so one may still be lower."]}, "run_times": {"this_property": ["r²SCAN+rVV10 single point, 10 runs (8 atoms): from 6 s to 17 s (both of those: 80 k-points) on 4 vCPUs, summing to 1.9 min.", "r²SCAN+rVV10 relaxation in a fixed cell (8 atoms, 16 k-points, cell with vacuum, 4 steps): 8 s on 16 vCPUs (AMD EPYC).", "r²SCAN+rVV10 single point with band energies, 2 runs (8 atoms, 16 k-points, cell with vacuum): 10 s (bands at 33 k-points) and 11 s (bands at 42 k-points) on 16 vCPUs (AMD EPYC).", "HSE06 single point with band energies, 2 runs (8 atoms, bands at 6 k-points): 10 s (3×3×3 k-mesh) and 20 s (9 k-points, cell with vacuum) on 16 vCPUs.", "Together these used 23 vCPU-minutes."]}}